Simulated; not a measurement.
{"film": "amorphous In–Ga–Zn oxide (In:Ga:Zn = 3:1:2)", "atoms_in_a_cell": {"In": 36, "Ga": 12, "Zn": 24, "O": 96}, "method": "Plane-wave PAW calculations in our DFT code, on periodic amorphous cells of about 72 metal atoms, which a learned potential quenched and r²SCAN relaxed. The other methods are single points there, and the nuclei are at rest. DD-PBE0 has 1/ε∞ of exact exchange, and HISS is a double range-separated hybrid. DD-RSH-CAM has Thomas and Fermi's range here, counting the d shells, which isn't fitted to ε(q) as the published method's is. In the gaps that share is 0.26 and that range 1.28 Å⁻¹, while for ε∞ DD-PBE0's share is 1.11 over r²SCAN's ε∞ of the cell. The structures are from the one k-point (¼, ¼, ¼), and the levels and masses from a 2×2×2 mesh that includes Γ. Permittivities are by perturbation theory, with the field on a shifted 2×2×2 mesh. The middle of the smooth cutoff is at 540 eV, or 510 in the hybrids and 570 in TASK, and the ageing's trials were at 330.", "film's_making": "The film is modelled by 7 cubic, periodic and stoichiometric cells of 168 atoms, with no surface and no hydrogen of their own. A learned potential cooled each from a melt, at 10 K/ps from 1,900 to 700 K, at no pressure. 1 more of this film's cells was dropped for beginning to crystallise. r²SCAN relaxed the cells to zero pressure, though a cube keeps a shear stress of about 1 GPa, and aged them: it put a vacancy (neutral, and +2) or a proton at each O, or a hydride beside each metal atom, relaxed, undid that and relaxed again, and kept any form that was over 0.04 eV lower with no O–O or metal–metal bond. A wider search can still find lower ones. A sputtered or ALD film isn't made so, and its structure may differ.", "definitions": "The gap is from the highest filled level to the lowest empty one. The former is a localised tail state, so it isn't a Tauc gap. An edge's zero is the electrostatic potential within 0.5 Å of the O nuclei, less the free atom's, as a mean. It depends on the PAW datasets, so only changes between films in one method mean anything. Those aren't band offsets, since the zero moves with O's neighbours, as a core level does. The mass is the mean of three at the conduction band's minimum, with no carriers. The ions' part is harmonic and at fixed strain, and one soft mode can raise it greatly, so a film's is its cells' median. A metal atom is bonded to each O within 2.65 Å for In, 2.4 for Ga and 2.5 for Zn. The number of atoms that a state is spread over is the inverse of the sum of their shares' squares. Bragg strength is the mean of the three largest |⟨exp(ik·r)⟩|², and crystal-like atoms are counted by Steinhardt's q₆, each for the more ordered of the cations and the anions. A cell that passed 0.35 or 25% was dropped.", "known_errors": "In one cell of InGaZnO₄, Γ alone gave gaps within 0.05 eV (1.1%) of this mesh's in r²SCAN, TASK, HSE06, PBE0, DD-RSH-CAM and G₀W₀, and finer meshes raised r²SCAN's ε∞ by 0.4%. G₀W₀'s gap there, at Γ, was 21% wider from HSE06 than from r²SCAN. Before any ageing, eight cells of InGaZnO₄ that were three times as large had mean gaps at Γ 11 ± 4% narrower in r²SCAN and 7 ± 2% in HSE06 than eight of this size (with standard errors). So the gap isn't converged in size, probably since a larger cell holds a deeper tail state. In r²SCAN those cells were 1.3 ± 0.8% denser, and their mean bonds 0.1 to 0.2% longer. For ten cells drawn at random across the films, r²SCAN in VASP (at 600 eV, with its own PAW datasets) gave gaps at Γ 1.2 to 2.7% narrower than our DFT code's, and pressures of 0.8 to 1.1 GPa, which our DFT code's stiffnesses turn into 0.8 to 1.2% more volume. With harder datasets, at 750 eV and Γ alone, one of them had −0.6 GPa.", "lab_check": "Against measured films, r²SCAN's densities of InGaZnO₄, In₂O₃ and Ga₂O₃ were 2.3% off and the peaks of six bond lengths 0.9% (root mean squares), within our bars of 5 and 2%. Ten measured gaps, of eight compositions from In:Ga:Zn 1:0:1 to Ga₂O₃, were compared with the nearest of ours. On average HSE06's were 21% too narrow, which misses our bar of 15%, r²SCAN's 56%, TASK's 25% and those of G₀W₀ on r²SCAN 6%, while HISS's were 8% too wide, DD-PBE0's 9% and DD-RSH-CAM's 34%. A measured gap is an extrapolated onset, which leaves out the tail states that set these. HSE06's changes with composition were off by 18% of the measured changes (0.14 eV), within our bar of 50%. With no bar set, for InGaZnO₄ and Ga₂O₃ the root of DD-PBE0's ε∞ was 3 to 5% under the refractive index at 620 to 980 nm, and that ε∞ with the ions' part was 1 and 10% over the static permittivity. The masses and edges weren't checked.", "cell": 3, "structure_in_r²SCAN": {"cube's_side_Å": 13.0442, "positions_Å": ["In 1.965 2.086 9.447", "In 7.924 10.698 11.619", "In 10.488 10.381 9.159", "In 4.720 2.931 9.997", "In 7.155 8.033 4.280", "In 3.473 1.305 6.073", "In 7.769 0.677 9.716", "In 7.114 3.163 7.261", "In 4.909 0.208 11.716", "In 12.136 2.857 10.280", "In 7.213 4.700 3.342", "In 4.733 9.921 3.027", "In 10.072 6.138 1.841", "In 9.444 3.142 12.167", "In 12.284 6.869 4.207", "In 4.535 0.547 1.895", "In 1.680 5.324 10.181", "In 8.231 9.634 6.984", "In 7.569 0.171 0.894", "In 10.288 11.227 1.046", "In 4.609 10.195 6.272", "In 12.604 1.078 5.699", "In 1.897 1.891 2.799", "In 10.520 8.665 12.045", "In 5.865 10.348 9.241", "In 2.243 11.340 0.546", "In 7.897 11.409 3.881", "In 2.235 6.932 2.216", "In 12.446 12.135 3.101", "In 5.154 10.105 12.974", "In 12.784 9.068 1.802", "In 2.464 10.710 10.338", "In 6.364 6.989 7.411", "In 10.280 12.103 6.364", "In 4.117 6.950 4.889", "In 6.793 1.640 4.265", "Ga 1.743 4.492 4.809", "Ga 1.750 11.883 6.902", "Ga 12.192 1.417 0.805", "Ga 6.240 3.273 12.890", "Ga 9.510 2.736 2.028", "Ga 9.898 5.102 8.407", "Ga 7.970 8.664 1.388", "Ga 10.476 0.240 11.416", "Ga 4.149 5.573 12.517", "Ga 12.117 3.515 3.506", "Ga 8.671 7.661 9.437", "Ga 11.330 5.952 11.106", "Zn 4.477 4.039 2.123", "Zn 5.880 7.519 10.778", "Zn 3.308 8.017 8.855", "Zn 2.471 1.868 12.797", "Zn 12.576 12.635 8.754", "Zn 7.340 4.975 9.872", "Zn 10.137 2.179 8.064", "Zn 1.268 6.969 6.882", "Zn 0.094 8.118 9.573", "Zn 7.328 12.603 6.931", "Zn 11.015 7.559 7.118", "Zn 10.300 9.228 3.958", "Zn 3.782 12.704 8.624", "Zn 2.280 12.017 3.876", "Zn 12.614 9.684 6.557", "Zn 3.998 5.326 8.173", "Zn 2.114 8.101 12.057", "Zn 8.877 5.780 5.599", "Zn 4.834 3.908 5.426", "Zn 7.418 5.920 12.693", "Zn 12.559 10.853 11.513", "Zn 5.299 7.025 1.671", "Zn 12.041 4.397 6.599", "Zn 1.836 9.232 4.707", "O 8.314 2.812 3.367", "O 9.803 8.663 8.082", "O 9.151 9.293 10.558", "O 8.918 1.723 0.593", "O 8.498 9.127 3.081", "O 2.828 6.348 11.573", "O 8.099 6.093 8.321", "O 9.647 4.264 1.000", "O 5.942 1.488 0.254", "O 11.147 0.795 7.330", "O 8.727 12.007 2.123", "O 5.932 6.512 3.501", "O 9.299 12.235 12.367", "O 11.364 12.742 4.763", "O 11.366 10.408 2.782", "O 4.987 6.903 9.118", "O 5.990 4.061 8.797", "O 9.513 1.520 10.451", "O 10.872 4.190 11.171", "O 7.476 4.403 5.647", "O 3.634 12.168 6.720", "O 4.208 11.246 1.598", "O 6.376 11.852 12.735", "O 5.498 3.438 3.671", "O 0.972 3.471 10.812", "O 7.893 0.034 5.151", "O 4.772 3.947 11.928", "O 7.672 6.707 10.837", "O 6.288 10.171 4.337", "O 9.260 10.486 5.285", "O 11.960 2.987 5.268", "O 3.420 0.615 3.796", "O 10.279 6.473 9.646", "O 11.505 3.840 8.395", "O 0.417 5.532 5.694", "O 11.885 9.333 10.446", "O 3.081 3.985 9.219", "O 0.923 1.737 0.905", "O 8.877 3.552 8.453", "O 12.869 8.056 7.653", "O 2.897 3.298 5.575", "O 0.756 0.468 3.834", "O 3.671 5.640 1.279", "O 11.373 12.065 10.361", "O 5.446 8.254 5.891", "O 3.640 1.509 8.264", "O 1.892 8.729 10.169", "O 7.258 11.770 9.983", "O 8.935 9.669 0.200", "O 5.536 6.794 12.659", "O 7.579 4.028 11.756", "O 0.920 3.604 3.397", "O 11.209 7.772 2.530", "O 6.376 0.231 2.747", "O 1.396 0.644 6.549", "O 6.105 9.446 11.214", "O 8.066 7.640 6.060", "O 1.565 11.829 8.739", "O 1.203 11.587 11.791", "O 10.510 5.713 6.690", "O 11.831 11.118 7.633", "O 11.473 1.649 12.154", "O 11.775 9.982 0.088", "O 11.540 5.199 3.243", "O 11.351 2.341 2.278", "O 11.485 8.431 5.354", "O 6.377 10.967 7.175", "O 10.835 6.769 12.669", "O 0.833 8.066 3.464", "O 3.289 1.629 11.061", "O 4.836 5.574 6.433", "O 8.756 6.086 3.659", "O 3.371 10.498 4.516", "O 1.184 11.026 2.332", "O 7.144 8.688 8.613", "O 4.307 11.806 10.216", "O 8.260 6.924 1.024", "O 3.493 2.453 1.547", "O 3.864 8.056 2.891", "O 4.029 9.749 8.344", "O 6.118 8.979 1.439", "O 12.995 6.417 10.537", "O 7.791 1.213 7.754", "O 6.352 4.453 1.265", "O 3.363 0.075 0.171", "O 0.078 1.317 9.328", "O 2.265 6.405 8.427", "O 11.771 12.741 1.211", "O 0.944 10.766 5.679", "O 9.031 11.476 7.907", "O 6.080 1.459 10.526", "O 3.211 9.818 12.365", "O 5.561 2.055 6.003", "O 2.774 5.673 3.877", "O 1.224 7.992 0.726", "O 2.602 7.991 5.950"], "greatest_shear_stress_from_being_held_cubic_GPa": 1.0}, "network_in_r²SCAN": {"percent_of_atoms_by_their_number_of_bonds": {"In": {"4": 3, "5": 47, "6": 50}, "Ga": {"4": 83, "5": 8, "6": 8}, "Zn": {"3": 4, "4": 75, "5": 21}, "O": {"3": 38, "4": 62}}, "bonds'_quartiles_Å": {"In–O": [2.099, 2.163, 2.223], "Ga–O": [1.836, 1.856, 1.902], "Zn–O": [1.951, 1.992, 2.063]}, "percent_of_linked_polyhedra_that_share": {"a corner": 77, "an edge": 23, "a face": 0}, "radius_of_a_cell's_widest_void_to_the_nuclei_Å": 3.1, "Bragg_strength": 0.29, "percent_of_crystal-like_atoms": 12, "mean_Bader_charges_e": {"In": 1.93, "Ga": 1.93, "Zn": 1.31, "O": -1.29}}, "edge_states_in_HSE06": {"highest_filled": {"atoms_that_it_is_spread_over": 13, "percent_on": {"In": 2, "Ga": 1, "Zn": 13, "O": 85}}, "lowest_empty": {"atoms_that_it_is_spread_over": 150, "percent_on": {"In": 30, "Ga": 6, "Zn": 13, "O": 51}}}, "warnings_on_these_values": ["permittivities: soft_polar_mode"], "values": {"gap, in eV": {"r²SCAN": 1.14, "TASK": 2.07, "HSE06": 2.22, "HISS": 3.12, "DD-PBE0": 3.01, "DD-RSH-CAM": 3.8, "G₀W₀ on r²SCAN": 2.61}, "valence edge against a reference at the O atoms, in eV": {"r²SCAN": -10.17, "TASK": -10.68, "HSE06": -10.98, "HISS": -12.0, "DD-PBE0": -11.46, "DD-RSH-CAM": -12.3}, "conduction edge against a reference at the O atoms, in eV": {"r²SCAN": -9.03, "TASK": -8.61, "HSE06": -8.76, "HISS": -8.88, "DD-PBE0": -8.46, "DD-RSH-CAM": -8.49}, "electron's effective mass, in m₀": {"r²SCAN": 0.221, "TASK": 0.277, "HSE06": 0.248}, "optical permittivity ε∞": {"r²SCAN": 4.17, "DD-PBE0": 3.74}, "ions' part of the static permittivity": {"r²SCAN": 9.2}, "density, in g/cm³": {"r²SCAN": 6.04}, "mean In–O bond, in Å": {"r²SCAN": 2.176}, "mean Ga–O bond, in Å": {"r²SCAN": 1.88}, "mean Zn–O bond, in Å": {"r²SCAN": 2.022}, "mean number of bonds of In": {"r²SCAN": 5.47}, "mean number of bonds of Ga": {"r²SCAN": 4.25}, "mean number of bonds of Zn": {"r²SCAN": 4.17}, "mean number of bonds of O": {"r²SCAN": 3.62}}, "ageing_in_r²SCAN": {"trials": 360, "of_which_lowered_the_cell": 0, "lower_forms_taken": 0, "each_cell's_fall_in_energy_eV": [0.0], "like_trials_afterwards_at_random_sites": 24, "falls_of_over_0.04_eV_in_those": []}, "note_on_the_runs": "A run of the ageing, or of its test, holds dozens to hundreds of relaxations, of which only the longest gives the steps and atoms below. A figure in a warning there is one run's.", "run_times": ["anneals by molecular dynamics, and relaxations with a learned potential, and not DFT, 7 runs (168 atoms): 125 to 1,118 s each on one shared H100.", "r²SCAN relaxation of the atoms and the volume, in our DFT code (168 atoms): 14 s on one H200.", "r²SCAN relaxations that age the cell, in our DFT code, 2 runs (167 atoms): 169 to 1,218 s each on one H200.", "permittivities by perturbation theory, in r²SCAN and then DD-PBE0, in our DFT code (168 atoms): 173 s on one H200.", "single points in r²SCAN, TASK, HSE06, HISS, DD-PBE0, DD-RSH-CAM, with the search for lower states, in our DFT code (168 atoms): 229 s on one H200.", "G₀W₀ on r²SCAN, in our DFT code (168 atoms): 48 s on one H200.", "effective masses by perturbation theory, in r²SCAN, TASK and HSE06, in our DFT code (168 atoms): 31 s on one H200.", "r²SCAN relaxations that test the cell's ageing, in our DFT code (167 atoms): 110 s on one H200."]}